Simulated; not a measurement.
{"formula": "RbPuRuO6", "space_group": "Imma", "property": "magnetic ground state among collinear orders", "method": {"name": "r²SCAN+U (U = 1 eV on Pu)", "program": "dft", "known_error": "Our tests don't give its error for the magnetic order of a compound of Np or Pu, and it can choose the wrong order, or give one to a crystal that really has none."}, "notes": ["The moments are spins alone, and a site's is that within a sphere whose radius is about 0.4 of its atom's shortest bond. That holds only a third to three quarters of a 4d or 5d ion's spin.", "A label such as O2 counts that element's sites, in the structure's order.", "The values with spin–orbit coupling rest on a further run, with no atom moved and the spins started along c. All the others leave it out. A small change in an actinide's spin doesn't show that the coupling matters little.", "The moments on plutonium are the spins alone, without the orbital moment, which opposes the spin and is usually as large or larger. The real moments on plutonium, and their order, may be quite different, or they may vanish.", "The magnetic orders were compared without spin–orbit coupling, which is strong on Ru, and can change which is lowest."], "caution": "Some of these results are doubtful; see the notes after them.", "structure": {"cell": {"a": 7.2, "b": 7.688, "c": 10.464}, "sites": [["Rb", "4e", 0, 0.25, 0.6091], ["Pu", "4a", 0, 0, 0], ["Ru", "4c", 0.25, 0.25, 0.25], ["O", "4e", 0, 0.25, 0.2969], ["O", "4e", 0, 0.25, 0.9186], ["O", "16j", 0.2065, 0.0691, 0.1239]], "relaxed_in": "r²SCAN+U (U = 1 eV on Pu)", "starting_structure": "a calculated one from the Alexandria database"}, "values": {"magnetic_order": "ferrimagnetic", "kind_of_order_is_decided_in_this_method": true, "net_moment_μB_per_formula_unit": 2.0, "magnetisation_T": 0.16, "site_moments_μB": {"Pu": 2.18, "Ru": [1.2, -1.23], "O2": -0.12, "O3": [-0.04, -0.17]}, "with_spin_orbit": {"sizes_of_spin_moments_μB": {"Pu": 2.01, "Ru": 1.21, "O": {"from": 0.02, "to": 0.15}}, "net_spin_moment_μB_per_formula_unit": 1.92}, "without_it_on_the_same_k_points": {"sizes_of_spin_moments_μB": {"Pu": 2.18, "Ru": 1.22, "O": {"from": 0.02, "to": 0.17}}, "net_spin_moment_μB_per_formula_unit": 2.0}, "list_of_orders": [{"order": "the ground state's order (spins opposed in all of the Ru–Ru pairs at 3.60 Å, half of the Pu–Ru pairs at 3.71 Å, none of the Pu–Pu pairs at 3.84 Å and none at 6.35 Å)", "energy_meV_per_magnetic_atom": 0}, {"order": "spins opposed in all of the Ru–Ru pairs at 3.60 Å, half of the Pu–Ru pairs at 3.71 Å, all of the Pu–Pu pairs at 3.84 Å and all at 6.35 Å", "energy_meV_per_magnetic_atom": 2.2}, {"order": "the ground state's order (spins opposed in all of the Ru–Ru pairs at 3.60 Å, half of the Pu–Ru pairs at 3.71 Å, none of the Pu–Pu pairs at 3.84 Å and none at 6.35 Å) with another filling of the orbitals", "energy_meV_per_magnetic_atom": 5.3}, {"order": "Pu opposed to Ru (spins opposed in none of the Ru–Ru pairs at 3.60 Å, all of the Pu–Ru pairs at 3.71 Å, none of the Pu–Pu pairs at 3.84 Å and none at 6.35 Å)", "energy_meV_per_magnetic_atom": 90}]}, "ground_state": {"method": "r²SCAN+U", "program": "dft", "energy_above_hull_meV_per_atom": 130}, "notes_on_the_results": {"notes": ["By their coarse meshes of k-points, the list's energies can be several meV off.", "Spins are opposed in all of the Ru–Ru pairs at 3.60 Å and in half of the Pu–Ru pairs at 3.71 Å. The pairs that O bridges at over 140° are Ru–O–Ru at 3.60 Å (149°), all opposed.", "This is the lowest state found from 15 collinear starts. The list's distances and energies, per Pu or Ru atom, are from rougher runs with fewer k-points, on the structure relaxed from parallel spins. Some spins of a parallel start turned over by themselves, so there is no relaxed parallel state to compare with. The list leaves out further states, from +6.9 up. In the list, the state at +90 is a metal.", "In its magnetic order, a distortion shifts atoms by up to 0.01 Å, which is averaged out in the structure that is given.", "The electrons with a U may settle in several states, and this is the lowest that a search found in this cell.", "The crystal has moments on Ru, which has no U, and in our tests on such compounds the gap in r²SCAN+U was typically a third of HSE06's."]}}